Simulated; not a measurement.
{"formula": "Y4ScMg5", "space_group": "P4/mmm", "property": "Bader charges", "method": {"name": "r²SCAN, with Bader's analysis of the density", "program": "our DFT code", "known_error": "In our tests on over 100 crystals, our DFT code's and VASP's mean charges of an element differed by 0.01 e in the median, and by about 0.3 e at most, in perchlorates, where our DFT code's match a calculation with all the electrons."}, "notes": ["Sites are numbered by element in the order of the structure's list, and are given only where an element's atoms differ by 0.05 e or more.", "A Bader charge is not an oxidation state: in a salt it's usually smaller, and in an alloy it also counts how the atoms share the space.", "Our own script averages the atoms' charges, and gives any maximum of the density on a bond between two like atoms of a non-metal or metalloid to those atoms.", "Electrons between the atoms, as in an electride, count as an atom's unless the density has a maximum there."], "caution": "The crystal's structure or ground state is in some doubt; see the notes after the results.", "values": {"mean_charges_e": {"Y": 1.0, "Sc": 0.87, "Mg": -0.98}, "charges_of_unlike_sites_e": {"Mg1": -0.99, "Mg2": -0.94, "Mg3": -1.01}, "mean_basin_volumes_Å3": {"Y": 23.7, "Sc": 19.4, "Mg": 30.9}}, "structure": {"cell": {"a": 3.759, "c": 19.01}, "sites": [["Y", "2g", 0, 0, 0.1927], ["Y", "2g", 0, 0, 0.3972], ["Sc", "1a", 0, 0, 0], ["Mg", "1d", 0.5, 0.5, 0.5], ["Mg", "2h", 0.5, 0.5, 0.089], ["Mg", "2h", 0.5, 0.5, 0.2951]], "relaxed_in": "r²SCAN", "starting_structure": "a calculated one from the Alexandria database"}, "ground_state": {"method": "r²SCAN", "program": "our DFT code", "energy_above_hull_meV_per_atom": 6, "magnetic_order": "antiferromagnetic", "kind_of_order_is_decided_in_this_method": false}, "notes_on_the_results": {"notes": ["The remaining notes are on the crystal's structure and ground state.", "The magnetic order is undecided, since the lowest states are too close to rank with confidence. DFT often gives a metal weak moments that the real one lacks, so this one's may not be real."]}, "run_times": {"this_property": ["Our DFT code, r²SCAN single point with Bader charges (20 atoms, 200 k-points, spin-polarised): 74 s on 16 vCPUs (AMD EPYC)."]}}